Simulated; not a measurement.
{"formula": "Ba2ZnTeO6", "space_group": "R-3m", "property": "Bader charges", "method": {"name": "r²SCAN, with Bader's analysis of the density", "program": "our DFT code", "known_error": "In our tests on over 100 crystals, our DFT code's and VASP's mean charges of an element differed by 0.01 e in the median, and by about 0.3 e at most, in perchlorates, where our DFT code's match a calculation with all the electrons."}, "notes": ["Sites are numbered by element in the order of the structure's list, and are given only where an element's atoms differ by 0.05 e or more.", "A Bader charge is not an oxidation state: in a salt it's usually smaller, and in an alloy it also counts how the atoms share the space.", "Our own script averages the atoms' charges, and gives any maximum of the density on a bond between two like atoms of a non-metal or metalloid to those atoms.", "The values leave out spin–orbit coupling.", "The remaining notes are on the crystal's structure and ground state.", "The gap in r²SCAN is typically 20 to 30% too narrow, by our tests."], "structure": {"cell": {"a": 5.836, "c": 28.713}, "sites": [["Ba", "6c", 0, 0, 0.1276], ["Ba", "6c", 0, 0, 0.2812], ["Zn", "6c", 0, 0, 0.4032], ["Te", "3a", 0, 0, 0], ["Te", "3b", 0, 0, 0.5], ["O", "18h", 0.1531, 0.8469, 0.4598], ["O", "18h", 0.1552, 0.8448, 0.0391]], "relaxed_in": "r²SCAN", "starting_structure": "a calculated one from the Materials Cloud three-dimensional crystals database, as copied in the data set Massive Atomic Diversity"}, "values": {"mean_charges_e": {"Ba": 1.62, "Zn": 1.37, "Te": 3.39, "O": -1.34}, "charges_of_unlike_sites_e": {"Te1": 3.43, "Te2": 3.35}, "mean_basin_volumes_Å3": {"Ba": 22.5, "Zn": 8.7, "Te": 8.2, "O": 13.2}}, "ground_state": {"method": "r²SCAN", "program": "our DFT code", "energy_above_hull_meV_per_atom": 0, "magnetic_order": "none"}, "run_times": {"this_property": ["Our DFT code, r²SCAN single point with Bader charges (20 atoms, 196 k-points): 23 s on 4 vCPUs (AMD EPYC)."]}}